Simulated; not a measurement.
{"formula": "La2Au3Si", "space_group": "Fmmm", "property": "electric field gradients and quadrupole couplings", "method": {"name": "r²SCAN", "program": "dft", "known_error": "These runs use's own PAW data, which differ from the ground state's."}, "notes": ["The gradients are for atoms at rest. Vzz is the tensor's principal value of largest size. A coupling is the size of eQVzz/h, for the isotope's tabulated quadrupole moment Q (Stone, IAEA, INDC(NDS)-0833, 2021). A site's number counts its element's sites in the structure's order.", "Spin–orbit coupling is left out, which can move the gradients at and beside Au. In our tests it moved some heavy elements' by next to nothing, and Bi's in Bi₂Se₃ by over half."], "caution": "Some of these results are doubtful; see the notes after them.", "structure": {"cell": {"a": 7.885, "b": 9.159, "c": 15.86}, "sites": [["La", "8f", 0.25, 0.25, 0.25], ["La", "8g", 0.2355, 0, 0], ["Au", "8i", 0, 0, 0.1758], ["Au", "16m", 0, 0.2355, 0.4126], ["Si", "8i", 0, 0, 0.3354]], "relaxed_in": "r²SCAN", "starting_structure": "a calculated one from the Alexandria database"}, "values": {"sites": {"La1": {"Vzz_1e21_V_per_m2": 2.48, "asymmetry": 0.39, "isotope": "139La", "quadrupole_coupling_size_MHz": 12.4, "highest_NQR_line_MHz": 2.61}, "La2": {"Vzz_1e21_V_per_m2": 2.98, "asymmetry": 0.83, "isotope": "139La", "quadrupole_coupling_size_MHz": 14.8, "highest_NQR_line_MHz": 2.94}, "Au1": {"Vzz_1e21_V_per_m2": 43.7, "asymmetry": 0.41, "Vzz_axis": "along a", "isotope": "197Au", "quadrupole_coupling_size_MHz": 578, "highest_NQR_line_MHz": 297}, "Au2": {"Vzz_1e21_V_per_m2": 43.1, "asymmetry": 0.44, "Vzz_axis": "along a", "isotope": "197Au", "quadrupole_coupling_size_MHz": 569, "highest_NQR_line_MHz": 294}, "Si": {"Vzz_1e21_V_per_m2": -0.59, "asymmetry": 0.59}}}, "ground_state": {"method": "r²SCAN", "program": "dft", "energy_above_hull_meV_per_atom": 15, "magnetic_order": "none"}, "notes_on_the_results": {"notes": ["By Löwdin's projections in the DFT code, Au1's d orbitals hold 9.60 electrons, and dxy + dx²−y² − (dxz + dyz)/2 − dz² is −0.05, with z along the axis of Vzz; Au2's d orbitals hold 9.60 electrons, and dxy + dx²−y² − (dxz + dyz)/2 − dz² is −0.04, with z along the axis of Vzz. These counts move charge from anions to cations, so they compare only between sites with like neighbours, and to about 0.03 electron. A positive imbalance makes Vzz more positive, but uneven p orbitals, which aren't counted, often outweigh it.", "The gradient at Au1 and Au2 is less sure than the known error says. Those of linear gold(I) were 11 to 38% too small, and those of square-planar gold(III) up to 1.9 mm/s off, most of all where the measured one is near zero.", "At La1, La2 and Si, a coarser mesh of k-points may change the gradient by up to a quarter, or by 0.04 × 10²¹ V/m² where it is small.", "Where the asymmetry is near 1, Vzz's sign and axis say little."]}, "run_times": {"this_property": ["r²SCAN single point with electric field gradients (12 atoms, 720 k-points): 3.3 min on 4 vCPUs (Intel Xeon).", "r²SCAN single point with electric field gradients on a coarser k-mesh as a check (12 atoms, 320 k-points): 53 s on 4 vCPUs (Intel Xeon).", "r²SCAN single point (12 atoms, 320 k-points): 19 s on 16 vCPUs (AMD EPYC).", "Together these used 22 vCPU-minutes."]}}